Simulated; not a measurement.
{"formula": "KF·2H2O", "space_group": "Pmc2_1", "property": "doping limits", "method": {"name": "r²SCAN+rVV10 supercells of the charged native defects, at one k-point, corrected for their size, and set against HSE06's band edges", "program": "VASP 6.6.1, with our DFT code for the band edges and the permittivity, and pydefect 0.10.1 for the correction", "known_error": "Where two crystals' limits differed by 0.75 eV or more, the one with the lower value had reached the higher measured carrier density in 26 of 26 p-type pairs, mostly against three oxides, and 36 of 47 n-type ones, and in wide gaps the limits can be too hopeful by 0.7 eV or more."}, "notes": ["A limit is the Fermi level at which the first of these native defects costs nothing, and says nothing of whether a dopant dissolves or is shallow. The growth may be as rich in F as the element is at 0 K, and isn't limited by the hot gas.", "The remaining notes are on the crystal's structure and ground state.", "The gap in r²SCAN+rVV10 is typically 20 to 30% too narrow, by our tests."], "caution": "Some of these results are doubtful; see the notes after them.", "structure": {"cell": {"a": 4.054, "b": 5.099, "c": 8.654}, "sites": [["K", "2a", 0, 0.1093, 0], ["O", "2a", 0, 0.3009, 0.2903], ["O", "2b", 0.5, 0.2068, 0.6048], ["H", "2b", 0.5, 0.2739, 0.7106], ["H", "2b", 0.5, 0.3621, 0.5386], ["H", "4c", 0.1906, 0.4054, 0.3228], ["F", "2b", 0.5, 0.4028, 0.893]], "relaxed_in": "r²SCAN+rVV10", "starting_structure": "a calculated one from the Materials Project"}, "values": {"host_band_gap_eV": 7.27, "p_type_limit_above_valence_band_eV": 2.45, "n_type_limit_below_conduction_band_eV": null, "growth_for_these_limits": "the best for each doping", "are_only_lower_bounds": true}, "ground_state": {"method": "r²SCAN+rVV10", "program": "our DFT code", "energy_above_hull_meV_per_atom": 0, "magnetic_order": "none"}, "notes_on_the_results": {"notes": ["The limits are from vacancies of K, O, H and F; interstitial K, O, H and F; the antisites F on O, F on K, F on H, O on K, O on H, K on F, K on O, H on O and O on F. Net charges are in brackets, with any spin. With its electrons paired, each is taken at its usual charges, or, if it has none, at growing charges of both signs, up to one that is too great for it, and beyond 4 only as far as its ions' full charges lead. Unpaired electrons are tried where one of those states has a level for them. A listed state needn't be the defect's stable one anywhere in the gap, and at a high charge may include carriers that the host traps beside it. The supercell has 64 atoms, and its images lie 9.6 Å apart. There, at one mean-value k-point, away from Γ, VASP relaxed 109 defect structures with PBEsol, and then, with r²SCAN+rVV10, each defect's best at each charge that it held. A relaxation stops, often at its first step in the second functional, once it is predicted to gain under 4 meV more in the first or 8 meV in the second, and that gain is counted. One that runs out of steps may have up to 50 meV left. The size correction (after Kumagai and Oba) uses a static permittivity of 3.7 to 4.6 by axis.", "Aligned by the mean electrostatic potential, HSE06's valence-band top lies 0.94 eV below r²SCAN+rVV10's, and its conduction-band bottom 0.50 eV above r²SCAN+rVV10's, whose gap is 5.83 eV with the supercell's settings. The chemical potentials are bounded by the crystal's competing phases, calculated in our DFT code with r²SCAN+rVV10 at 0 K, and by H₂ and O₂ at 1000 K and 1 bar, with free energies from CODATA and the NIST-JANAF tables. Any lower form of its own formula is ignored.", "p-type limit: 2.45 eV, counted from the valence-band top into the gap. With the Fermi level there, the F vacancy (+) costs nothing. This is in the growth that favours p-type doping most, with chemical potentials, counted from the elements at 0 K, of −3.21 eV for K, −1.10 eV for O, −1.05 eV for H and −2.80 eV for F, in equilibrium with O₂ gas at 1000 K and 1 bar, solid H₂O from the Materials Project and solid KHF₂ from the Materials Project.", "In that growth, with the Fermi level at the valence-band top, the formation energies, in the order in which the donors would pin it, are −2.45 eV for the F vacancy (+), −2.13 eV for interstitial H (+), −1.81 eV for F on O (+), −1.78 eV for interstitial K (+), 0.19 eV for K on O (+), 1.11 eV for O on H (2+, spin 1/2), 1.11 eV for H on O (+), 1.41 eV for interstitial F (+), 2.09 eV for O on H (+), 2.91 eV for O on K (+) and 5.31 eV for F on K (+, spin 1/2). For the O vacancy (2+), O on K (3+), O on K (2+), O on H (3+), K on F (2+) and K on O (3+) there is only a rough estimate from PBEsol, by which each would pin the Fermi level later. Around the F vacancy (+), one H atom nearby moves 1.0 Å, and then has 1 O at 1.00 Å, while 3 other H atoms move 0.8 Å.", "n-type limit: not settled, since the whole cell rearranged around one form of F on H (2−), which might pin first. The structures that did settle put it at 1.63 eV or more, counted from the conduction-band bottom into the gap. With the Fermi level at that value, interstitial F (−) costs nothing. This is with chemical potentials, counted from the elements at 0 K, of −2.28 eV for K, −1.82 eV for O, −0.71 eV for H and −3.66 eV for F, in equilibrium with H₂ gas at 1000 K and 1 bar, solid KF from the Materials Project and solid KOH·2H₂O from the Materials Project.", "In that growth, with the Fermi level at the conduction-band bottom, the formation energies, in the order in which the acceptors would pin it, are −1.63 eV for interstitial F (−), −1.43 eV for O on F (−), −1.41 eV for the H vacancy (−), −1.40 eV for the K vacancy (−), −2.43 eV for F on K (2−), −2.33 eV for F on H (2−), −2.06 eV for interstitial O (2−), 0.47 eV for interstitial H (−), 0.50 eV for interstitial O (−, spin 1/2), 0.81 eV for O on H (−), 1.04 eV for F on H (−, spin 1/2), 2.05 eV for O on K (−), 2.45 eV for the F vacancy (−) and 3.63 eV for K on O (−). For F on K (−), O on K (3−), O on H (3−), K on F (2−), K on F (4−), a lower form of K on O (−) and K on O (3−) there is only a rough estimate from PBEsol, by which each would pin the Fermi level later. Interstitial F (−) has 3 H at 1.55 to 1.77 Å, and 3 H atoms have moved 0.6 to 0.8 Å off their sites.", "HSE06 often falls short in a gap this wide. DD-RSH-CAM, a hybrid whose exact exchange follows the crystal's screening in r²SCAN, puts the band edges 11.6 eV apart, by our DFT code and without spin–orbit coupling. In oxides that is often 0.5 eV or more too wide. With its edges in place of HSE06's, the same defects would give a p-type limit of 5.56 eV. That can't be trusted across so large a difference, but the limits from HSE06 are probably too hopeful.", "F on K (2+), F on H (2+), F on H (+) and K on F (4+) are left out, since each doesn't hold that charge here, and takes electrons from the valence band or from distant atoms. F on K (4−), F on K (3−), F on H (4−) and F on H (3−) are left out, since each doesn't hold that charge here, and gives electrons to the conduction band or to distant atoms. Whether a defect holds a charge was tested only in PBEsol or r²SCAN, so a state that is left out might be held with the Fermi level between r²SCAN's band edge and HSE06's. A hole or an electron in a wide orbital that is made of a band's own states is taken to move with that band's edge from r²SCAN to HSE06. The formation energies above include that change, which is 0.94 eV for F on K (+, spin 1/2)."]}, "run_times": {"this_property": ["Our DFT code, r²SCAN single point, 2 runs (16 atoms): 8 s (48 k-points) and 15 s (210 k-points) on 4 vCPUs (AMD EPYC).", "Our DFT code, r²SCAN single point with band energies (16 atoms, 48 k-points, bands at 85 k-points): 7 s on 16 vCPUs (AMD EPYC).", "Our DFT code, r²SCAN single point with band energies, 2 runs (16 atoms, 48 k-points): 8 s (bands at 8 k-points) and 10 s (bands at 16 k-points) on 4 vCPUs (AMD EPYC).", "Our DFT code, HSE06 single point (16 atoms, 32 k-points): 20 s on 16 vCPUs (Intel Xeon).", "Our DFT code, r²SCAN single point with band energies (16 atoms, 108 k-points, bands at 4 k-points): 14 s on 4 vCPUs (Intel Xeon).", "Our DFT code, r²SCAN DFPT Γ-point phonons, permittivity and Born charges with their ground state (16 atoms, 48 k-points, further k-points of its own for the field's response): 39 s on 4 vCPUs (AMD EPYC 9R45).", "pydefect, finite-size charge corrections, 137 runs: 1 to 4 s each on 4 vCPUs, summing to 4.9 min.", "Our DFT code, r²SCAN DFPT permittivity and Born charges with their ground state (16 atoms, 48 k-points, further k-points of its own for the field's response): 10 s on 16 vCPUs (AMD EPYC).", "Our DFT code, RPA@r²SCAN dielectric matrix at one q-point with its ground state (16 atoms, 4 k-points, 746 empty bands, 150 eV screening cutoff): 22 s on 16 vCPUs (Intel Xeon).", "Our DFT code, DD-RSH-CAM single point (16 atoms, 32 k-points): 36 s on 16 vCPUs (Intel Xeon).", "Its runs, timed or not, include those on the perfect crystal, and any on an element, but not those behind its hull of competing phases."]}}